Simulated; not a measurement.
{"formula": "K2LiInMo3O12", "space_group": "P2_1", "property": "effective masses", "method": {"name": "r²SCAN without spin–orbit coupling or phonons, as the bare bands' conductivity masses, averaged over each edge's carriers at 300 K", "program": "The DFT code and BoltzTraP2 26.3.1", "known_error": "We have no test on bands as narrow as its holes', whose masses depend strongly on the functional, and whose real carriers often hop as small polarons, while in our tests the electrons' masses of 12 semiconductors were 8% off HSE06's."}, "notes": ["A carrier's mass is the harmonic mean over directions.", "The distance to the next band is the least at one k-point, among the states within 0.1 eV of the edge.", "A density-of-states mass gives the effective density of states at 300 K, and can lie under the conductivity mass where a band isn't parabolic.", "Values are capped at 50 mₑ. A heavier mass is only rough, and the interpolation's noise can make it far too light.", "Coordinates of k are in the reciprocal axes of the conventional cell.", "The remaining notes are on the crystal's structure and ground state.", "In a wide-gap oxide of Ti, V, Nb, Ta, Mo or W, the gap in r²SCAN is typically 0 to 15% below the measured edge of absorption, by our tests."], "caution": "The crystal's structure or ground state is in some doubt; see the notes after the results.", "structure": {"cell": {"a": 7.009, "b": 9.278, "c": 10.191, "beta": 107.4}, "sites": [["K", "2a", 0.0941, -0.0567, 0.0927], ["K", "2a", 0.3351, 0.5, 0.7068], ["Li", "2a", 0.4546, 0.1503, 0.6298], ["In", "2a", 0.2238, 0.9072, 0.7604], ["Mo", "2a", 0.0709, 0.7145, 0.4256], ["Mo", "2a", 0.3021, 0.3285, 0.3119], ["Mo", "2a", 0.4513, 0.2176, 0.9545], ["O", "2a", 0.0322, 0.8749, 0.3343], ["O", "2a", 0.0633, 0.3974, 0.2095], ["O", "2a", 0.122, 0.7469, 0.6059], ["O", "2a", 0.1438, 0.0987, 0.6378], ["O", "2a", 0.2824, 0.6276, 0.4078], ["O", "2a", 0.2808, 0.3505, 0.9596], ["O", "2a", 0.3221, 0.3071, 0.4861], ["O", "2a", 0.3355, 0.727, 0.8946], ["O", "2a", 0.3331, 0.0432, 0.9399], ["O", "2a", 0.3293, 0.1594, 0.247], ["O", "2a", 0.4671, 0.7546, 0.1888], ["O", "2a", 0.4926, 0.9372, 0.7049]], "relaxed_in": "r²SCAN", "starting_structure": "a measured one from the Crystallography Open Database"}, "values": {"electron_mass_mₑ": 2.3, "electron_masses_by_direction_mₑ": {"at 24° from the normal to the bc plane": 1.7, "along b": 2.6, "at 4° from [10−1]": 3.0}, "electron_density_of_states_mass_mₑ": 2.2, "effective_density_of_conduction_states_at_300_K_per_cm3": 8.4e+19, "conduction_bottom_at": "Γ", "distance_to_the_next_conduction_band_eV": 0.15, "hole_mass_mₑ": 23, "hole_masses_by_direction_mₑ": {"along b": 14, "at 2° from a": 20, "at 2° from the normal to the ab plane": "over 50"}, "hole_density_of_states_mass_mₑ": 13, "effective_density_of_valence_states_at_300_K_per_cm3": 1.1e+21, "valence_top_at": "zone-boundary point k = (0.5, 0, −0.5)", "distance_to_the_next_valence_band_eV": 0.0}, "ground_state": {"method": "r²SCAN", "program": "dft", "energy_above_hull_meV_per_atom": 0, "magnetic_order": "none"}, "notes_on_the_results": {"notes": ["Holes, whose edge lies at the zone-boundary point k = (0.5, 0, −0.5): 14.0 mₑ along b, 19.5 at 2° from a and 100 at 2° from the normal to the ab plane, with a harmonic mean of 22.6. Their density-of-states mass, with all bands and valleys, is 12.5 mₑ. At the edge's own wavevector, the next band lies 0.08 eV lower. Among the states within 0.1 eV of the edge, that vertical distance falls to zero.", "The remaining notes are on the crystal's structure and ground state.", "The crystal's relaxation moved far from the starting structure."]}, "run_times": {"this_property": ["r²SCAN single point with band energies, 5 runs (38 atoms, 20 k-points): from 26 s (bands at 32 k-points) to 3.6 min (bands at 320 k-points) on 16 vCPUs (AMD EPYC), summing to 10 min.", "BoltzTraP2, band interpolation and Boltzmann transport (38 atoms, 18 bands, 295 irreducible k-points): 6 s on 4 vCPUs (AMD EPYC).", "Together these used 2.8 vCPU-hours."]}}